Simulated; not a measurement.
{"formula": "Al8SbAs7", "space_group": "F-43m", "property": "a dopant's or impurity's charge states, levels and formation energy", "of": {"defect": "interstitial Ni"}, "series": ["Guests between the atoms in Al8SbAs7 (F-43m)", "Ni between the atoms in different crystals"], "results": {"r²SCAN": {"method": {"name": "r²SCAN supercell at one k-point, searched from several starting structures in PBEsol, corrected for its size, and set against HSE06's band edges, with the energies of the states that are stable or nearly so from a larger supercell of 128 atoms at four k-points", "program": "VASP 6.6.1 for the supercells and the alignment of the band edges, and our DFT code for the host's permittivities, gap in HSE06 and competing phases, with our own scripts for the search, the relaxations and the size correction", "known_error": "As it's run here, against 10 measured levels of interstitials (all in Si or Ge), this method was 0.08 eV off on average, or 7% of the gap (18% at worst), where guessing mid-gap is 27% off. Any that it didn't find in the gap (2) count as at its edge. That passed our mark. The tests of the method as it's run here weren't blind: the calculation, and our rules for which values count, were refined after results on those cases had been seen, though nothing was fitted to them. Formation energies were checked only for 8 interstitial 3d metals in Si, and were 0.43 eV (16%) from measured ones on average, and mostly too low.", "formation_energies": "They are VASP's, all raised by 0.04 eV, which is our DFT code's difference from it on single points at a charge of 0, each with its own elements. That is because VASP's PAW files here are lighter."}, "values": {"host_band_gap_in_HSE06_eV": 1.65, "stable_charges": [1, 0], "transition_levels": [{"charges": "+1/0", "above_valence_band_eV": 0.49, "below_conduction_band_eV": 1.16}], "formation_energy_with_fermi_level_at_valence_band_top_eV": {"+2": 1.72, "+1": 1.55, "0": 2.05, "-1": 4.07, "-2": 5.79}, "formation_energy_with_fermi_level_in_mid_gap_eV": 2.05, "growth_for_these_energies": {"favours_the_defect": "most", "chemical_potentials_from_elements_at_0_K_eV": {"Ni": -0.8}, "in_equilibrium_with": ["the phases into which the crystal would decompose, in its place", "elemental Sb", "solid AlSb from the Materials Project", "solid NiAl from the Materials Project"]}, "unpaired_electrons": {"+1": 1, "0": 0}, "capture_of_a_carrier": {"check_of_the_relaxation_energy": {"method": "r²SCAN in VASP, on its own structures, corrected for each cell's size", "in_the_first_supercell_at_one_k_point_eV": 0.17, "in_128_atoms_with_four_k_points_eV": 0.2}, "charge_before": 1, "captures": "electron", "zero_phonon_line_eV": 1.16, "relaxation_energy_eV": 0.17, "mean_phonon_energy_meV": null, "huang_rhys_factor": null, "classical_barrier_to_nonradiative_capture_eV": null, "emission_peak_if_radiative_eV": 0.99, "emission_width_at_300_K_eV": 0.24}}, "bader_charges": {"method": "Bader's partition of r²SCAN's density in our DFT code, on VASP's structures and spins, in units of e. They are usually much smaller than formal charges.", "by_the_cell's_charge": {"+1": {"guest": -0.22, "nearest_neighbours": [{"element": "Al", "count": 3, "mean_charge": 2.07, "in_the_perfect_crystal": 2.07}, {"element": "Sb", "count": 1, "mean_charge": -1.7, "in_the_perfect_crystal": -1.97}, {"element": "As", "count": 2, "mean_charge": -1.88, "in_the_perfect_crystal": -2.09}]}, "0": {"guest": -0.46, "nearest_neighbours": [{"element": "Al", "count": 3, "mean_charge": 2.07, "in_the_perfect_crystal": 2.07}, {"element": "As", "count": 3, "mean_charge": -1.95, "in_the_perfect_crystal": -2.09}]}}}, "second_code": {"method": "Our DFT code repeated the stable states in r²SCAN as single points on VASP's structures and spins, with its own PAW files and its own energies of the elements. It then searched each for a lower electronic state, with the spin free and the atoms held. The structures, the band edges, any change in a larger supercell and any hydrogen-like estimate are taken from the first calculation, so those aren't checked.", "levels_above_valence_band": {"(+1/0)": {"VASP_eV": 0.49, "dft_eV": 0.52, "difference_as_percent_of_the_gap": 1.6}}, "formation_energy_from_the_elements_in_mid_gap": {"VASP_eV": 1.21, "dft_eV": 1.24, "difference_as_percent": 2.9}, "search_by_charge": {"+1": "It found no state more than 0.05 eV lower.", "0": "It found no state more than 0.05 eV lower."}}, "g0w0": {"method": "Our DFT code ran G₀W₀ from r²SCAN, without spin–orbit coupling, on the host's own cell, with a k-mesh of 2×2×2, and on the defect's closed shells, with the supercell's 64 sites and one k-point. A closed shell's quasiparticle gives the level with the atoms held, and our own code corrects that for the cell's size, taking its charge as a point. VASP's energy of the relaxation that follows is added where an electron leaves, and subtracted where one arrives. A level that takes several electrons at once is the mean of its steps. These levels weren't converged in the cell's size or checked against measurements, and a d or f level can depend strongly on the functional from which G₀W₀ starts.", "host's_gap_eV": 1.96, "levels": {"(+1/0)": {"r²SCAN's_level_as_percent_of_HSE06's_gap": 30, "G₀W₀'s_level_above_its_valence_band_eV": 0.6, "as_percent_of_its_gap": 31, "steps": [{"from_charge": 0, "to_charge": 1, "G₀W₀'s_level_with_the_atoms_held_eV": 0.46, "r²SCAN's_relaxation_energy_eV": 0.16, "change_in_a_larger_supercell_eV": -0.01}]}}}}, "HSE06": {"method": {"name": "HSE06 supercell at one k-point, with the atoms relaxed from where r²SCAN left them after a search in PBEsol, and also from where the other hybrid did, and corrected for its size, with r²SCAN's changes of energy in a larger supercell of 128 atoms at four k-points", "program": "Our DFT code, after the semilocal runs in VASP 6.6.1, with our own scripts for the search, the relaxations and the size correction", "known_error": "As it's run here, against 9 measured levels of interstitials (all in Si or Ge), this method was 0.13 eV off on average, or 12% of the gap (28% at worst), where guessing mid-gap is 26% off. Any that it didn't find in the gap (2) count as at its edge. That missed our pass mark, since it lacked over a fifth of the levels. It gave no value for 1 more. The tests of the method as it's run here weren't blind: the calculation, and our rules for which values count, were refined after results on those cases had been seen, though nothing was fitted to them."}, "values": {"host_band_gap_eV": 1.66, "stable_charges": [1, 0], "transition_levels": [{"charges": "+1/0", "above_valence_band_eV": 0.72, "below_conduction_band_eV": 0.94}], "capture_of_a_carrier": {"check_of_the_relaxation_energy": {"method": "r²SCAN in VASP, on its own structures, corrected for each cell's size", "in_the_first_supercell_at_one_k_point_eV": 0.17, "in_128_atoms_with_four_k_points_eV": 0.2}, "charge_before": 1, "captures": "electron", "zero_phonon_line_eV": 0.94, "relaxation_energy_eV": 0.23, "mean_phonon_energy_meV": null, "huang_rhys_factor": null, "classical_barrier_to_nonradiative_capture_eV": null, "emission_peak_if_radiative_eV": 0.71, "emission_width_at_300_K_eV": 0.28}}}, "DD-RSH-CAM": {"method": {"name": "DD-RSH-CAM supercell at one k-point, with the atoms relaxed from where r²SCAN left them after a search in PBEsol, and corrected for its size, with r²SCAN's changes of energy in a larger supercell of 128 atoms at four k-points", "program": "Our DFT code, after the semilocal runs in VASP 6.6.1, with our own scripts for the search, the relaxations and the size correction", "known_error": "As it's run here, against 9 measured levels of interstitials (all in Si or Ge), this method was 0.23 eV off on average, or 20% of the gap (54% at worst), and mostly too high, where guessing mid-gap is 26% off. Any that it didn't find in the gap (2) count as at its edge. That missed our pass mark, since it lacked over a fifth of the levels. It gave no value for 1 more. The tests of the method as it's run here weren't blind: the calculation, and our rules for which values count, were refined after results on those cases had been seen, though nothing was fitted to them."}, "values": {"host_band_gap_eV": 1.78, "stable_charges": null, "transition_levels": [{"charges": "+2/+1", "above_valence_band_eV": null, "below_conduction_band_eV": null}, {"charges": "+1/0", "above_valence_band_eV": null, "below_conduction_band_eV": null}]}}}, "agreement": "The functionals r²SCAN and HSE06 agree that this defect can turn positive (a donor level), and that it is stable at a charge of +1 and 0. A level counts here however deep it is, and needn't dope the crystal. The defect has no settled list of charges in DD-RSH-CAM. The one level that can be compared is (+1/0): r²SCAN and HSE06 put it 30% and 43% of the way up their gaps, and differ by 13% of the gap. Levels that aren't settled in DD-RSH-CAM are left out of this comparison, and may differ more. These results aren't independent: the hybrids start from r²SCAN's structures and spins, or from each other's, and try no other charge, and r²SCAN takes HSE06's band edges.", "formation_energy_from_the_elements_in_mid_gap": {"about": "The guest comes from its element at 0 K, and any atom that it replaces returns to its own, so no compound limits their chemical potentials. The Fermi level is in the middle of HSE06's gap, and each method has its own lowest charge there. The elements have r²SCAN's structures and magnetic orders in each method, but for weak moments and moves worth under 0.05 eV, and any change that r²SCAN found in a larger supercell is added in each. Unless it's noted otherwise, the r²SCAN and rev-vdW-DF2 values are VASP's, shifted by our DFT code's difference from it on single points in r²SCAN. The HSE06 value comes from the same code and supercells as its levels, with no dispersion forces. The rev-vdW-DF2 value comes from single points in VASP on r²SCAN's structures and spins, at each charge within 0.5 eV of the lowest in r²SCAN. HSE06's and rev-vdW-DF2's formation energies haven't been checked against measurements. HSE06's value rests on elemental Ni, and a hybrid is poorly suited to a magnetic metal.", "r²SCAN": {"program": "VASP, shifted towards our DFT code", "charge": 0, "energy_eV": 1.24}, "HSE06": {"program": "our DFT code", "charge": 0, "energy_eV": 0.96, "by_charge_with_fermi_level_at_valence_band_top_eV": {"+1": 0.24, "0": 0.96}}, "rev-vdW-DF2": {"program": "VASP, shifted towards our DFT code", "charge": 0, "energy_eV": 1.15}, "agreement": {"on_the_sign": "they agree", "spread_eV": 0.28, "spread_as_percent_of_the_mean_size": 25}}, "explaining_quantities": {"about": "These are for the first supercell, and the charges that came out stable, except those whose energy is only an estimate. Each functional relaxes from the last one's structure, and stops once it's predicted to gain under 8 meV more (16 in r²SCAN, after its first step), so distances may be a few hundredths of an Å off its own minimum, or still the last one's. One k-point can split bonds that should be equal, by as much as 6% for a soft centre in a narrow gap, and so a splitting of that size doesn't show a real distortion. A guest's move off its site may be false too. Orbitals are Kohn–Sham ones at the supercell's one k-point, which misses the band edges, and count from that functional's own valence-band top with no correction for the cell's charge, so they aren't transition levels. The nearest atoms needn't all be bonded.", "host_band_edges_on_r²SCAN's_structure_with_the_mean_potentials_aligned": {"r²SCAN": {"valence_band_top_eV": 0.0, "conduction_band_bottom_eV": 1.37}, "HSE06": {"valence_band_top_eV": -0.25, "conduction_band_bottom_eV": 1.4}}, "host_static_permittivity_in_r²SCAN_principal_values": [10.5, 10.5, 10.5], "r²SCAN": {"moments_and_shares": "within VASP's atomic spheres", "by_charge": {"+1": {"nearest_atoms_Å": {"As": [2.34, 2.38], "Al": [2.47, 2.55, 2.56], "Sb": [2.53]}, "largest_move_of_a_host_atom_Å": 0.12, "the_cell's_moment_μB": 1, "moment_on_the_guest_μB": 0.52, "highest_filled_orbital": {"eV": -0.12, "percent_on_the_guest": 14}, "lowest_empty_orbital": {"eV": 0.45, "percent_on_the_guest": 63}}, "0": {"no_atom_moved_in_this_functional": true, "nearest_atoms_Å": {"As": [2.39, 2.41, 2.41], "Al": [2.43, 2.44, 2.46]}, "largest_move_of_a_host_atom_Å": 0.07, "the_cell's_moment_μB": 0, "highest_filled_orbital": {"eV": 0.31, "percent_on_the_guest": 56}, "lowest_empty_orbital": {"eV": 1.74, "percent_on_the_guest": 17}}}}, "HSE06": {"moments_and_shares": "Hirshfeld's and Voronoi's, in our DFT code", "by_charge": {"+1": {"nearest_atoms_Å": {"As": [2.35, 2.41], "Al": [2.52, 2.58, 2.61], "Sb": [2.53]}, "largest_move_of_a_host_atom_Å": 0.13, "the_cell's_moment_μB": 1, "moment_on_the_guest_μB": 0.79, "highest_filled_orbital": {"eV": -0.19, "percent_on_the_guest": 2}, "lowest_empty_orbital": {"eV": 1.7, "percent_on_the_guest": 50}}, "0": {"nearest_atoms_Å": {"As": [2.4, 2.41, 2.41], "Al": [2.43, 2.44, 2.45]}, "largest_move_of_a_host_atom_Å": 0.07, "the_cell's_moment_μB": 0, "highest_filled_orbital": {"eV": 0.17, "percent_on_the_guest": 22}, "lowest_empty_orbital": {"eV": 2.05, "percent_on_the_guest": 6}}}}, "DD-RSH-CAM": {"moments_and_shares": "Hirshfeld's and Voronoi's, in our DFT code", "by_charge": {"+2": {"is_settled": false, "nearest_atoms_Å": {"Al": [2.68, 2.68, 2.69, 2.69], "As": [2.8, 2.8, 2.84, 2.84, 2.84], "Sb": [2.87]}, "largest_move_of_a_host_atom_Å": 0.2, "the_cell's_moment_μB": 2, "moment_on_the_guest_μB": 1.76, "highest_filled_orbital": {"eV": -0.28, "percent_on_the_guest": 0}, "lowest_empty_orbital": {"eV": 1.71, "percent_on_the_guest": 19}}, "+1": {"is_settled": false, "nearest_atoms_Å": {"As": [2.39, 2.44], "Al": [2.53, 2.61, 2.63], "Sb": [2.55]}, "largest_move_of_a_host_atom_Å": 0.14, "the_cell's_moment_μB": 1, "moment_on_the_guest_μB": 0.99, "highest_filled_orbital": {"eV": -0.21, "percent_on_the_guest": 2}, "lowest_empty_orbital": {"eV": 2.2, "percent_on_the_guest": 2}}}}}, "structure": {"host": {"relaxed_in": "r²SCAN", "relaxed_by": "our DFT code", "cell": {"a": 11.485}, "sites": [["Al", "16e", 0.13, 0.13, 0.13], ["Al", "16e", 0.6246, 0.6246, 0.6246], ["Sb", "4a", 0, 0, 0], ["As", "4b", 0.5, 0.5, 0.5], ["As", "24g", 0.5005, 0.25, 0.25]], "starting_structure": "an ordered model of a disordered alloy, made by putting other elements into a structure from the Materials Project or the Crystallography Open Database and relaxing it with the learned potential PET-OMat"}, "defect_in_r²SCAN": {"supercell_vectors_Å": [[0.0, 11.485, 0.0], [-11.485, 0.0, 0.0], [0.0, 0.0, 11.485]], "the_16_nearest_atoms_from_the_guest_by_charge_Å": {"+1": [["As", -0.9, -1.99, 0.82], ["As", 2.03, 0.9, 0.86], ["Al", 0.53, -0.47, 2.37], ["Sb", -0.95, 0.94, -2.14], ["Al", 0.57, 2.43, -0.51], ["Al", -2.45, -0.52, -0.54], ["As", 1.96, -1.92, -2.04], ["Al", 0.55, -3.41, -0.63], ["Al", 3.44, -0.52, -0.62], ["Al", 0.6, -0.57, -3.57], ["As", -0.93, 0.96, 3.74], ["As", -0.93, 3.81, 0.83], ["As", -3.8, 0.97, 0.84], ["Al", -2.35, 2.37, 2.28], ["As", 1.97, -1.95, 3.71], ["Al", -2.47, -3.29, 2.26]], "0": [["As", -0.99, 1.01, -1.93], ["As", 1.95, 1.0, 1.0], ["As", -0.99, -1.95, 1.01], ["Al", -2.38, -0.36, -0.34], ["Al", 0.36, 2.39, -0.34], ["Al", 0.38, -0.38, 2.4], ["As", 1.88, -1.88, -1.86], ["Al", 0.45, -0.46, -3.31], ["Al", 3.34, -0.46, -0.44], ["Al", 0.46, -3.34, -0.43], ["Al", -2.36, 2.35, 2.39], ["As", -3.88, 1.0, 1.02], ["As", -1.01, 3.89, 1.03], ["As", -0.99, 0.99, 3.9], ["Sb", -3.84, -1.88, -1.86], ["Sb", 1.88, 3.84, -1.85]]}}}, "notes": {"on all the methods": ["Charges from +4 to −2 were calculated, in a supercell of 64 atoms whose images lie 11.5 Å apart. There, at one mean-value k-point, away from Γ, VASP relaxed 216 defect structures with PBEsol, and then, with r²SCAN, the best at each charge that the defect held. A relaxation stops, often at its first step in the second functional, once it is predicted to gain under 4 meV more in the first or 8 meV in the second (16 after its first step), and that gain is counted. One that runs out of steps may have up to 50 meV left. The size correction (after Kumagai and Oba) uses a static permittivity of 10.5. Of the structures in PBEsol, 132 began from random places, at charges of +3, +2, +1, 0, −1 and −2, and 23 of these came to no usable end. An earlier best structure at each such charge was also relaxed further in PBEsol, towards a tolerance of 0.2 meV. Where PBEsol left other forms near the best there, the lowest few were relaxed in r²SCAN too. Last, 13 in PBEsol began from the best structure of a nearby charge. That stage found no clearly lower state that is counted. Since the first supercell's size can decide between close structures, one more of them, at a charge of 0, was relaxed in r²SCAN in a larger one too. No clearly lower state came of that.", "Only its likeliest places and some random ones were calculated, so a lower one may have been missed.", "A guest that takes a host atom's site, and leaves that atom between the others, can count as this defect too, but the search often misses such forms. The values aren't compared with those of the two as separate defects, which may cost less.", "Only the nearest neighbours are listed, so longer bonds may be left out.", "Every value leaves out spin–orbit coupling, which in r²SCAN narrows the host's gap by 0.13 eV (9%).", "The host was relaxed with its symmetry kept. On a coarser k-mesh that both codes took, VASP's gap with the supercell's PAW files differs from our DFT code's in HSE06 by +0.020 eV (+1.2%), and in DD-RSH-CAM by +0.085 eV (+4.8%). The conduction-band bottom is set by our DFT code's gap, so depths below it from VASP's cells would change by as much against VASP's own.", "DD-RSH-CAM's share of exact exchange comes from the electronic permittivity in r²SCAN, and wasn't made self-consistent. Fitted to the screening in the random-phase approximation on r²SCAN's bands, its inverse range is 1.18 Å⁻¹.", "The search can still miss a lower structure. In 91 settled defects of a random sample, twelve further random starting structures at each charge that they held lowered the least energy at some Fermi level by over 0.1 eV in 11, in r²SCAN's first supercell. The median of those falls was 0.4 eV (17% of the gap), and the largest 1.9 eV. Counting unstable charges too, 27 of 424 states fell by over 0.1 eV. This record's search had one more round than was tested there, and how often that still misses a structure wasn't measured.", "To scale any error here, 0.1 eV is 6% of this crystal's gap in HSE06. The tests and other runs of ours that the methods' notes cite mostly used earlier builds of the programs."], "on r²SCAN": ["Aligned by the mean electrostatic potential, HSE06's valence-band top lies 0.25 eV below r²SCAN's, and its conduction-band bottom 0.03 eV above r²SCAN's, whose gap is 1.37 eV with the supercell's settings. Unless it is said below, a deep level stays put while those edges move, so its depth changes by that edge's shift.", "With r²SCAN, VASP also relaxed the states that are stable or nearly so in a larger supercell, of 128 atoms whose images lie 16.2 Å apart, and corrected them likewise. That changed their energies by +0.02 eV at +2, +0.04 eV at +1 and +0.02 eV at 0. In that cell they and the perfect crystal were last relaxed with four k-points in place of one, which by itself changed their energies by up to 0.03 eV. The results include those changes, while the structures and the relaxation that follows a capture are the first cell's. Any other charge takes the change of the nearest one that was repeated. Counting from the valence-band top, the first cell alone gave (+1/0) at 0.51 eV.", "No negative state was found to be stable in the gap (though the crossing (0/−1) lies only 0.37 eV inside the conduction band).", "At a charge of +1, with one unpaired electron and 65% of the atoms' spin on one Ni, it has 2 As at 2.34 to 2.38 Å, 3 Al at 2.47 to 2.56 Å and 1 Sb at 2.53 Å. At a charge of 0, it has 3 As at 2.40 Å and 3 Al at 2.43 to 2.46 Å.", "At a charge of −2 it or the atoms near it can rearrange, but the best such structure that was found misses being stable by 0.44 eV where it comes nearest: it has 4 Al at 2.30 to 2.40 Å and 3 As at 2.45 to 2.50 Å, and one Al atom has moved 1.0 Å towards it.", "These energies put the crystal 20 meV per atom above its competing phases of other formulas, which is within the functional's error, so it is taken as level with them, which narrows the chemical potentials' range or fixes them. From its element at 0 K, whatever else that would form, it costs 0.80 eV less.", "At a charge of +1 the defect can capture an electron from the conduction-band bottom, which frees 1.16 eV. The atoms then rearrange, by 26.4 amu^½ Å in mass-weighted distance, and give 0.17 eV to phonons, so the emission peaks at 0.99 eV. Of that relaxation, 0.03 eV is the correction for the cell's size, mostly for the ions' polarisation beyond it. The motion and its forces are only those within the cell. An atom moves by 1.5 Å or more, even to the nearest copy of the final structure. Any error in HSE06's gap passes into these energies. One pair of parabolas doesn't describe so long a move, so the phonons' energy, the Huang–Rhys factor and the barrier can't be trusted. This isn't the light of a transition within Ni's own d or f shells, which wasn't calculated. In our tests of an earlier version of this method in GaN, emission peaks were 0.15 to 0.9 eV too low, or 4 to 26% of its gap.", "Where Ni has a partly filled d or f shell, its levels are less sure, since r²SCAN misplaces such a shell.", "With the Fermi level at the valence-band top, the formation energy is 3.30 eV at a charge of +4 and 2.59 eV at +3. By these runs those charges are never stable, and in a larger cell the defect may not keep them.", "At a charge of −1, where it isn't stable, the last carriers may be the band's own, which only so small a cell holds near the defect.", "The chemical potentials rest on energies at 0 K in r²SCAN, by our DFT code, of the elements, the host and any competing phases, each relaxed within its symmetry and searched for lower magnetic states in small cells. Those phases were picked from lists of known and predicted crystals by earlier calculations and learned potentials' estimates, so one may have been missed. Unmeasured cells that seem to be only the host with a little of the guest weren't counted."], "on HSE06": ["Our DFT code then relaxed the perfect cell and eight of the defect's structures in HSE06, on the same lattice. The perfect cell's atoms moved by up to 0.01 Å, which gained 0.00 eV, and the defect's structures were given the same moves beforehand. The valence-band top and the gap of 1.66 eV are HSE06's by our DFT code for the crystal's own cell, whose atoms were relaxed likewise, but on a k-mesh and with its symmetry kept. That widened the gap by 0.01 eV.", "At each structure's end our DFT code searched for a lower electronic state, with the net spin free. The atoms were held in that search, so it can miss a state that is lower only once they have moved. At a charge of +4 it found a state 0.07 eV lower, with a net moment of 0.0 μB, which isn't counted, since a carrier is in a band or a wide orbital there, which gains too much by exchange with itself in so small a cell.", "At a charge of −1 the defect was also relaxed from the structure and spin that it has in DD-RSH-CAM, which gave the state that counts, whose gain on relaxing is from there.", "With r²SCAN, VASP also relaxed the states that are stable or nearly so in a larger supercell, of 128 atoms whose images lie 16.2 Å apart, and corrected them likewise. That changed their energies by +0.02 eV at +2, +0.04 eV at +1 and +0.02 eV at 0. In that cell they and the perfect crystal were last relaxed with four k-points in place of one, which by itself changed their energies by up to 0.03 eV. HSE06 wasn't run in that cell, and its energies at those charges are given the same changes. Any other charge takes the change of the nearest one that was repeated.", "As the Fermi level rises through the gap, the defect's charge goes from +1 to 0. (+1/0) lies 0.72 eV above the valence-band top and 0.94 eV below the conduction-band bottom. No negative state was found to be stable in the gap (though the crossing (0/−1) lies only 0.39 eV inside the conduction band).", "Counting from the valence-band top, the study from r²SCAN's energies, in HSE06's gap of 1.65 eV on r²SCAN's structure, has (+1/0) at 0.50 eV.", "At a charge of +1, with one unpaired electron and 78% of the atoms' spin on one Ni, it has 2 As at 2.35 to 2.41 Å, 3 Al at 2.52 to 2.61 Å and 1 Sb at 2.53 Å. At a charge of 0, it has 3 As at 2.41 Å and 3 Al at 2.44 Å.", "At a charge of −2 it can rearrange, but the best such structure that was found misses being stable by 0.52 eV where it comes nearest: it has 4 Al at 2.30 to 2.41 Å and 3 As at 2.45 to 2.50 Å, and one Al atom has moved 1.0 Å towards it.", "The defect's own relaxation in HSE06 gained 0.03 eV at +4, 0.05 eV at +3, 0.13 eV at +2, 0.05 eV at +1, 0.01 eV at 0, 0.12 eV at −1 and 0.02 eV at −2.", "At a charge of +1 the defect can capture an electron from the conduction-band bottom, which frees 0.94 eV. The atoms then rearrange, by 26.5 amu^½ Å in mass-weighted distance, and give 0.23 eV to phonons, so the emission peaks at 0.71 eV. Of that relaxation, 0.04 eV is the correction for the cell's size, mostly for the ions' polarisation beyond it. The motion and its forces are only those within the cell. An atom moves by 1.5 Å or more, even to the nearest copy of the final structure. Any error in HSE06's gap passes into these energies. One pair of parabolas doesn't describe so long a move, so the phonons' energy, the Huang–Rhys factor and the barrier can't be trusted. This isn't the light of a transition within Ni's own d or f shells, which wasn't calculated. This hybrid's light, as it's calculated here, wasn't checked against measurement.", "Where Ni has a partly filled d or f shell, its levels are less sure, since its starting structures and spins come from semilocal functionals, and a hybrid too can misplace such a shell."], "on DD-RSH-CAM": ["Our DFT code then relaxed the perfect cell and seven of the defect's structures in DD-RSH-CAM, on the same lattice. The perfect cell's atoms moved by up to 0.01 Å, which gained 0.00 eV, and the defect's structures were given the same moves beforehand. The valence-band top and the gap of 1.78 eV are DD-RSH-CAM's by our DFT code for the crystal's own cell, whose atoms were relaxed likewise, but on a k-mesh and with its symmetry kept. That hardly changed the gap. DD-RSH-CAM's share of exact exchange falls from 100% at short range to 12% at long range, which is the inverse of the crystal's electronic permittivity, and is half way between at 0.4 Å.", "At a charge of +1 the relaxation missed a lower structure, that of the next charge, so its levels aren't settled.", "At each structure's end our DFT code searched for a lower electronic state, with the net spin free. The atoms were held in that search, so it can miss a state that is lower only once they have moved. At a charge of 0 that search didn't finish. At a charge of −1 the state that counts is that search's, with one unpaired electron, and lies 0.54 eV below the state with one unpaired electron from which the search began, which is part of its gain on relaxing.", "With r²SCAN, VASP also relaxed the states that are stable or nearly so in a larger supercell, of 128 atoms whose images lie 16.2 Å apart, and corrected them likewise. That changed their energies by +0.02 eV at +2, +0.04 eV at +1 and +0.02 eV at 0. In that cell they and the perfect crystal were last relaxed with four k-points in place of one, which by itself changed their energies by up to 0.03 eV. DD-RSH-CAM wasn't run in that cell, and its energies at those charges are given the same changes. Any other charge takes the change of the nearest one that was repeated.", "As the Fermi level rises through the gap, the defect's charge seems to go from +2 to +1, then 0. (+2/+1) isn't settled, and came out 0.67 eV above the valence-band top and 1.12 eV below the conduction-band bottom. (+1/0) isn't settled: at a charge of 0, a further electron may well be held like the one before it, but this method can't show by how much. It isn't known whether the defect can turn negative.", "Counting from the valence-band top, the study from r²SCAN's energies, in HSE06's gap of 1.7 eV, has (+1/0) at 0.50 eV. That puts (+1/0) 1.16 eV below HSE06's conduction-band bottom.", "At a charge of +2, with two unpaired electrons and 88% of the atoms' spin on one Ni, it has 4 Al at 2.68 Å, 5 As at 2.80 to 2.84 Å and 1 Sb at 2.87 Å. At a charge of +1, with one unpaired electron and 95% of the atoms' spin on one Ni, it has 2 As at 2.39 to 2.44 Å, 3 Al at 2.53 to 2.63 Å and 1 Sb at 2.55 Å.", "At a charge of 0 it can rearrange, but the best such structure that was found misses being stable by 0.48 eV where it comes nearest: it has 3 As at 2.41 Å and 3 Al at 2.44 Å.", "In DD-RSH-CAM some of the charge is in a band at a charge of +4 and +3, so those are left out.", "The defect's own relaxation in DD-RSH-CAM gained 0.31 eV at +2, 0.13 eV at +1, 0.01 eV at 0, 0.57 eV at −1 and 0.03 eV at −2.", "The following capture's numbers are only for information, and aren't settled, since its level isn't. At a charge of +2 the defect can capture an electron from the conduction-band bottom, which frees 1.12 eV. Its luminescence isn't settled, since with the atoms held the charge of +1 came out below its relaxed state, so these numbers are only for information. The relaxation is −0.06 eV within the cell, and −0.01 eV with the correction for its size, which would put the emission's peak at 1.13 eV.", "Where Ni has a partly filled d or f shell, its levels are less sure, since its starting structures and spins come from semilocal functionals, and a hybrid too can misplace such a shell.", "These further numbers aren't settled. By DD-RSH-CAM's own states, at +4, +3, +2, +1, 0, −1 and −2, (+1/0) lies 0.45 eV inside the conduction band."]}, "run_times": ["HSE06 single point, with a search for lower states, in our DFT code, 2 runs (64 to 65 atoms): 266 to 387 s each on 8 vCPUs (Intel Xeon).", "HSE06 relaxation, with a search for lower states, in our DFT code, 10 runs (64 to 65 atoms): 137 to 2,119 s each on 8 vCPUs (AMD EPYC, Intel Xeon).", "HSE06 band edges of the host in our DFT code, 2 runs (16 atoms): 43 s each on 16 vCPUs (Intel Xeon).", "HSE06 relaxation of the host's own cell in our DFT code (16 atoms): 30 s on 8 vCPUs (AMD EPYC).", "DD-RSH-CAM single point, with a search for lower states, in our DFT code, 2 runs (64 to 65 atoms): 509 to 3,332 s each on 8 vCPUs (Intel Xeon).", "DD-RSH-CAM relaxation, with a search for lower states, in our DFT code, 9 runs (64 to 65 atoms): 352 to 16,251 s each on 8 vCPUs (Intel Xeon).", "DD-RSH-CAM band edges of the host in our DFT code (16 atoms): 89 s on 16 vCPUs (Intel Xeon).", "DD-RSH-CAM relaxation of the host's own cell in our DFT code (16 atoms): 45 s on 8 vCPUs (AMD EPYC).", "HSE06 single point of a reference in our DFT code (1 atoms): 94 s on 8 vCPUs (AMD EPYC).", "r²SCAN single point, with a search for lower states, in our DFT code, 3 runs (64 to 65 atoms): 79 to 170 s each on 8 vCPUs (Intel Xeon).", "r²SCAN single point of a reference in our DFT code (1 atoms): 4 s on 8 vCPUs (AMD EPYC).", "G₀W₀ of the host in our DFT code (16 atoms): 86 s on 16 vCPUs (Intel Xeon).", "G₀W₀ of a doped supercell in our DFT code (65 atoms): 126 s on 16 vCPUs (Intel Xeon)."]}